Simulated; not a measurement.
{"formula": "Mn2AlO4", "space_group": "Pnma", "property": "Bader charges", "method": {"name": "r²SCAN+U (U = 1.7 eV on Mn), with Bader's analysis of the density", "program": "our DFT code", "known_error": "In our tests on over 100 crystals, our DFT code's and VASP's mean charges of an element differed by 0.01 e in the median, and by about 0.3 e at most, in perchlorates, where our DFT code's match a calculation with all the electrons."}, "notes": ["Sites are numbered by element in the order of the structure's list, and are given only where an element's atoms differ by 0.05 e or more.", "A Bader charge is not an oxidation state: in a salt it's usually smaller, and in an alloy it also counts how the atoms share the space.", "Our own script averages the atoms' charges, and gives any maximum of the density on a bond between two like atoms of a non-metal or metalloid to those atoms.", "The remaining notes are on the crystal's structure and ground state.", "In our tests on oxides, the gap in r²SCAN with a U missed measured ones by 0.5 eV on average, and was about as often too wide as too narrow.", "r²SCAN+U can choose the wrong magnetic order, or give one to a crystal that really has none."], "values": {"mean_charges_e": {"Mn": 1.7, "Al": 2.54, "O": -1.48}, "charges_of_unlike_sites_e": {"Mn1": 1.81, "Mn2": 1.58, "O1": -1.45, "O2": -1.55, "O3": -1.47}, "mean_basin_volumes_Å3": {"Mn": 9.1, "Al": 3.6, "O": 14.1}}, "structure": {"cell": {"a": 10.249, "b": 6.226, "c": 4.915}, "sites": [["Mn", "4a", 0, 0, 0], ["Mn", "4c", 0.2213, 0.25, 0.4653], ["Al", "4c", 0.4106, 0.25, 0.9195], ["O", "4c", 0.0651, 0.25, 0.7572], ["O", "4c", 0.407, 0.25, 0.268], ["O", "8d", 0.1491, 0.5204, 0.2448]], "relaxed_in": "r²SCAN+U (U = 1.7 eV on Mn)", "starting_structure": "a calculated one from the Materials Project"}, "ground_state": {"method": "r²SCAN+U", "program": "our DFT code", "energy_above_hull_meV_per_atom": 95, "magnetic_order": "antiferromagnetic"}, "notes_on_the_results": {"notes": ["The remaining notes are on the crystal's structure and ground state.", "Another structure of this formula, one built by analogy in space group Imma, lies 74 meV per atom below the crystal."]}, "run_times": {"this_property": ["Our DFT code, r²SCAN+U single point with Bader charges (28 atoms, 120 k-points, spin-polarised): 49 s on 16 vCPUs (AMD EPYC)."]}}